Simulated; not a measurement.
{"formula": "Al2VS4", "space_group": "C2/m", "property": "Bader charges", "method": {"name": "r²SCAN, with Bader's analysis of the density", "program": "our DFT code", "known_error": "In our tests on over 100 crystals, our DFT code's and VASP's mean charges of an element differed by 0.01 e in the median, and by about 0.3 e at most, in perchlorates, where our DFT code's match a calculation with all the electrons."}, "notes": ["Sites are numbered by element in the order of the structure's list, and are given only where an element's atoms differ by 0.05 e or more.", "A Bader charge is not an oxidation state: in a salt it's usually smaller, and in an alloy it also counts how the atoms share the space.", "Our own script averages the atoms' charges, and gives any maximum of the density on a bond between two like atoms of a non-metal or metalloid to those atoms.", "The remaining notes are on the crystal's structure and ground state.", "r²SCAN can choose the wrong magnetic order, or give one to a crystal that really has none."], "caution": "The crystal's structure or ground state is in some doubt; see the notes after the results.", "structure": {"cell": {"a": 12.781, "b": 3.494, "c": 6.019, "beta": 116.02}, "sites": [["Al", "4i", 0.2664, 0, 0.2846], ["V", "2a", 0, 0, 0], ["S", "4i", 0.1273, 0, 0.4543], ["S", "4i", 0.3604, 0, 0.0177]], "relaxed_in": "r²SCAN", "starting_structure": "a calculated one from the Alexandria database"}, "values": {"mean_charges_e": {"Al": 2.37, "V": 1.33, "S": -1.52}, "charges_of_unlike_sites_e": {"S1": -1.54, "S2": -1.49}, "mean_basin_volumes_Å3": {"Al": 4.6, "V": 11.1, "S": 25.1}}, "ground_state": {"method": "r²SCAN", "program": "our DFT code", "energy_above_hull_meV_per_atom": 20, "magnetic_order": "antiferromagnetic"}, "notes_on_the_results": {"notes": ["The remaining notes are on the crystal's structure and ground state.", "Without a U, the gap in r²SCAN of a compound with moments on an open d shell can be several times too narrow."]}, "run_times": {"this_property": ["Our DFT code, r²SCAN single point with Bader charges (14 atoms, 180 k-points, spin-polarised): 24 s on 16 vCPUs (Intel Xeon)."]}}